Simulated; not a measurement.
{"material": "Pt₃Sn(111) on AlF₃(01−12) (rhombohedral trifluoride structure)", "family": "metal films on oxides and halides", "design": {"metal": "Pt3Sn(111)", "substrate": "AlF3(01-12)"}, "interface": "Pt₃Sn(111) on AlF₃(01−12) (rhombohedral trifluoride structure)", "metal_structure": "L1₂", "model": "A clean film on a clean face, at 0 K. It is strained to a common cell with at least six of its atoms to a layer, and never to a smaller one or a multiple of that, even where the two lattices match, so it usually meets the face at many different sites. The work of adhesion is the work to part them, or twice the metal's surface energy if that is less. The contact angle follows from it by the Young–Dupré equation.", "method": "r²SCAN+rVV10 with PAW at 450 eV, in the DFT code. The learned potential PET-MAD searched for the face's reconstruction and the film's placing, and DFT relaxed the lowest that it found, with the ceramic's lower half held and the film's outer layers rigid. There is no dipole correction. Each material's crystal and surface energy, and an insulator's band edges, were calculated once beforehand, and aren't among this design's timed runs.", "check_against_measurements": {"summary": "The work of adhesion was compared with published wetting, mostly read at second hand (Harding 1970, Ogino 1973, Li 1992, Gladkikh 2015, and others). Nearly all is of liquid drops, whose works were divided by 0.78, the median ratio of the liquids' measured tensions to the calculated surface energies. On 46 pairs, changes were 0.73 J/m² off, against 0.84 for predicting none, but changes of substrate alone were no better than predicting none, and Fe, Co and Ni on silica came out about 1 J/m² too low. So the least change is supported only for a change of metal. A single contact angle, fitted to all pairs, does better, at 0.60. Pairs that reacted in the laboratory were left out, though some are allowed here, such as Ti on MgO. The angle was not scored, and the height and the barrier are unchecked. Three pairs that were found later, on Y₂O₃ and BaTiO₃, were missed by 0.4 to 0.6 J/m², and leave those figures nearly as they are. Only 16 of the listed crystals were compared, so the rest are unchecked, as are films of Sb, Bi and compounds.", "properties": {"work of adhesion": {"bar": "missed, with an error in a change of 0.73 J/m² where at most 0.45 was allowed, and 73% of signs right where 80% were needed", "least_change_taken_as_resolved": "0.8 J/m²"}}, "failed": {"a work of adhesion's change between two substrates": "an error in a change of 0.68 J/m², against a bar of 0.45 and 0.60 for predicting no change"}}, "warnings": ["This face is polar, so half of its outermost plane was moved to the slab's other side. A real one may be compensated otherwise.", "The film is perfectly ordered, and none of its elements is let gather at a face. Its contact angle is only formal."], "work_of_adhesion_J_per_m2": 0.36, "work_to_part_J_per_m2": 0.36, "work_to_part_before_sides_relax_J_per_m2": 0.39, "work_to_part_by_PET_MAD_J_per_m2": 0.16, "contact_angle_degrees": 142, "metal_surface_energy_J_per_m2": 1.71, "ceramic_surface_energy_mean_of_both_faces_J_per_m2": 1.2, "first_layer_above_highest_ceramic_atom_angstrom": 2.41, "first_layer_to_nearest_ceramic_atom": {"Pt–F": {"least_angstrom": 2.52, "mean_angstrom": 3.41}, "Pt–Al": {"least_angstrom": 4.04, "mean_angstrom": 4.41}, "Sn–F": {"least_angstrom": 2.34, "mean_angstrom": 2.68}, "Sn–Al": {"least_angstrom": 3.91, "mean_angstrom": 4.14}}, "in_the_top_angstrom_of_a_cell_of_the_bare_face": "1 F", "area_angstrom2": 144.1, "film_principal_strains": [0.0186, 0.0161], "angle_as_laid_between_film_shortest_in_plane_bond_and_face_shortest_repeat_degrees": 0.0, "k_mesh": [3, 2, 1], "electron_barrier_with_HSE06_edges_eV": 2.26, "ceramic_HSE06_gap_on_its_mesh_eV": 10.71, "barrier_range_over_the_middle_atoms_eV": 1.21, "barrier_definition": "The bulk's HSE06 conduction edge, lined up on the electrostatic potential at the slab's middle atoms, less the slab's r²SCAN+rVV10 Fermi level. The range is the span of those atoms' line-ups. That span is between single sites of a thin, relaxed slab, and isn't the mean's error. In 173 test designs the innermost atoms alone moved the mean by at most about 0.25 eV.", "bulk_HSE06_and_r2SCAN_edges_seconds_on_16_CPUs": 45, "crystals": ["AlF₃ is indexed in R-3c, with a = 4.802 Å, c = 12.491 Å, as DFT relaxed it. It started from the Crystallography Open Database's entry 1000467, which PET-MAD relaxed first.", "Pt₃Sn is indexed in Pm-3m, with a = 4.010 Å, as DFT relaxed it. It started from the Crystallography Open Database's entry 1523555, which PET-MAD relaxed first."], "structure_relaxed_by_PET_MAD": {"cell_angstrom": [[0.0, 10.004, 0.0], [-14.405, -5.002, 0.0], [0.0, 0.0, 31.214]], "elements": ["F", "F", "F", "F", "F", "F", "F", "F", "F", "F", "F", "F", "F", "F", "F", "F", "F", "F", "Al", "Al", "Al", "Al", "Al", "Al", "Al", "Al", "Al", "Al", "Al", "Al", "F", "F", "F", "F", "F", "F", "F", "F", "F", "F", "F", "F", "F", "F", "F", "F", "F", "F", "F", "F", "F", "F", "F", "F", "F", "F", "F", "F", "F", "F", "F", "F", "F", "F", "F", "F", "Al", "Al", "Al", "Al", "Al", "Al", "Al", "Al", "Al", "Al", "Al", "Al", "F", "F", "F", "F", "F", "F", "F", "F", "F", "F", "F", "F", "F", "F", "F", "F", "F", "F", "F", "F", "F", "F", "F", "F", "F", "F", "F", "F", "F", "F", "F", "F", "F", "F", "F", "F", "Al", "Al", "Al", "Al", "Al", "Al", "Al", "Al", "Al", "Al", "Al", "Al", "F", "F", "F", "F", "F", "F", "F", "F", "F", "F", "F", "F", "F", "F", "F", "F", "F", "F", "Pt", "Pt", "Pt", "Pt", "Pt", "Pt", "Pt", "Pt", "Pt", "Pt", "Pt", "Pt", "Pt", "Pt", "Pt", "Sn", "Sn", "Sn", "Sn", "Sn", "Pt", "Pt", "Pt", "Pt", "Pt", "Pt", "Pt", "Pt", "Pt", "Pt", "Pt", "Pt", "Pt", "Pt", "Pt", "Sn", "Sn", "Sn", "Sn", "Sn", "Pt", "Pt", "Pt", "Pt", "Pt", "Pt", "Pt", "Pt", "Pt", "Pt", "Pt", "Pt", "Pt", "Pt", "Pt", "Sn", "Sn", "Sn", "Sn", "Sn", "Pt", "Pt", "Pt", "Pt", "Pt", "Pt", "Pt", "Pt", "Pt", "Pt", "Pt", "Pt", "Pt", "Pt", "Pt", "Sn", "Sn", "Sn", "Sn", "Sn"], "positions_angstrom": [[-6.719, 2.199, 5.5], [-6.719, 7.201, 5.5], [-1.917, 2.199, 5.5], [-1.917, 7.201, 5.5], [-11.52, -2.803, 5.5], [-11.52, 2.199, 5.5], [-8.314, 0.629, 6.813], [-8.314, 5.631, 6.813], [-3.512, 0.629, 6.813], [-3.512, 5.631, 6.813], [-13.115, -4.374, 6.813], [-13.115, 0.629, 6.813], [-8.71, 3.173, 6.856], [-8.71, -1.829, 6.856], [-3.908, 3.173, 6.856], [-3.908, 8.175, 6.856], [-13.511, -1.829, 6.856], [-13.511, 3.173, 6.856], [-9.601, 4.584, 7.382], [-9.601, -0.418, 7.382], [-4.8, 4.584, 7.382], [-4.8, -0.418, 7.382], [-14.403, -0.418, 7.382], [-14.403, 4.584, 7.382], [-7.235, 2.1, 7.082], [-7.235, 7.102, 7.082], [-2.433, 2.1, 7.082], [-2.433, 7.102, 7.082], [-12.036, -2.903, 7.082], [-12.036, 2.1, 7.082], [-6.246, 3.596, 7.564], [-6.246, -1.407, 7.564], [-1.445, 3.596, 7.564], [-1.445, 8.598, 7.564], [-11.048, -1.407, 7.564], [-11.048, 3.596, 7.564], [-5.834, 0.99, 7.54], [-5.834, 5.992, 7.54], [-1.032, 0.99, 7.54], [-1.032, 5.992, 7.54], [-10.636, 5.992, 7.54], [-10.636, 0.99, 7.54], [-7.662, 2.004, 8.924], [-7.662, 7.006, 8.924], [-2.861, 2.004, 8.924], [-2.861, 7.006, 8.924], [-12.464, -2.998, 8.924], [-12.464, 2.004, 8.924], [-9.056, 4.514, 9.027], [-9.056, -0.488, 9.027], [-4.255, 4.514, 9.027], [-4.255, -0.488, 9.027], [-13.858, -0.488, 9.027], [-13.858, 4.514, 9.027], [-5.759, 2.928, 10.357], [-5.759, 7.931, 10.357], [-0.957, 2.928, 10.357], [-0.957, 7.931, 10.357], [-10.56, -2.074, 10.357], [-10.56, 2.928, 10.357], [-6.245, 0.427, 10.357], [-6.245, 5.43, 10.357], [-1.443, 0.427, 10.357], [-1.443, 5.43, 10.357], [-11.046, 5.43, 10.357], [-11.046, 0.427, 10.357], [-7.202, 1.911, 10.707], [-7.202, 6.913, 10.707], [-2.401, 1.911, 10.707], [-2.401, 6.913, 10.707], [-12.004, -3.091, 10.707], [-12.004, 1.911, 10.707], [-9.603, 4.412, 10.707], [-9.603, -0.59, 10.707], [-4.802, 4.412, 10.707], [-4.802, -0.59, 10.707], [0.0, 4.412, 10.707], [0.0, 9.414, 10.707], [-8.166, 3.376, 11.107], [-8.165, -1.626, 11.109], [-3.363, 3.375, 11.108], [-3.365, 8.378, 11.11], [-12.967, -1.626, 11.108], [-12.968, 3.376, 11.109], [-8.63, 0.887, 11.109], [-8.631, 5.89, 11.106], [-3.83, 0.886, 11.111], [-3.829, 5.89, 11.106], [-13.434, -4.115, 11.11], [-13.433, 0.888, 11.108], [-5.273, 4.317, 12.525], [-5.266, -0.686, 12.53], [-0.472, 4.317, 12.526], [-0.477, 9.319, 12.524], [-10.069, -0.684, 12.526], [-10.07, 4.322, 12.53], [-6.628, 1.806, 12.408], [-6.627, 6.817, 12.407], [-1.824, 1.797, 12.408], [-1.825, 6.824, 12.407], [-11.426, -3.196, 12.405], [-11.426, 1.814, 12.404], [-8.22, 0.316, 13.943], [-8.221, 5.322, 13.922], [-3.417, 0.307, 13.96], [-3.414, 5.322, 13.899], [-13.022, 5.312, 13.913], [-13.021, 0.319, 13.91], [-8.645, 2.719, 13.9], [-8.643, -2.281, 13.913], [-3.843, 2.707, 13.883], [-3.841, 7.724, 13.93], [-13.453, -2.297, 13.895], [-13.451, 2.716, 13.891], [-9.64, 4.223, 14.341], [-9.648, -0.78, 14.331], [-4.829, 4.22, 14.331], [-4.851, -0.781, 14.327], [-0.03, 4.22, 14.332], [-0.037, 9.222, 14.317], [-7.189, 1.738, 14.036], [-7.187, 6.734, 14.035], [-2.384, 1.733, 14.037], [-2.381, 6.735, 14.036], [-11.991, -3.272, 14.032], [-11.99, 1.736, 14.03], [-6.303, 3.144, 14.61], [-6.313, -1.854, 14.61], [-1.509, 3.145, 14.607], [-1.503, 8.149, 14.62], [-11.122, -1.853, 14.596], [-11.113, 3.147, 14.612], [-5.902, 0.696, 14.65], [-5.897, 5.701, 14.645], [-1.097, 0.691, 14.66], [-1.099, 5.701, 14.652], [-10.711, 5.698, 14.666], [-10.706, 0.701, 14.644], [-9.122, 4.134, 15.952], [-9.193, -0.873, 15.963], [-4.304, 4.13, 15.935], [-4.38, -0.883, 15.969], [-13.938, -0.871, 15.944], [-13.907, 4.118, 15.935], [-11.903, 11.413, 18.913], [-23.417, 1.435, 18.933], [-17.659, 1.444, 18.932], [-14.769, 6.405, 18.927], [-20.532, 6.395, 18.915], [-14.779, 1.664, 18.926], [-11.886, 6.67, 18.909], [-20.529, 1.654, 18.907], [-17.658, 6.631, 18.932], [-23.421, 6.637, 18.934], [-13.557, 9.039, 18.91], [-10.698, 4.042, 18.908], [-19.331, 9.038, 18.899], [-16.415, 4.036, 18.924], [-22.123, 4.022, 18.932], [-13.424, 4.031, 18.524], [-10.481, 9.046, 18.604], [-19.145, 4.028, 18.504], [-16.316, 9.036, 18.662], [-22.086, -0.969, 18.639], [-12.019, 4.918, 21.139], [-23.542, 4.893, 21.134], [-17.776, 4.902, 21.147], [-14.895, 9.913, 21.143], [-20.657, -0.094, 21.135], [-14.849, 4.8, 21.146], [-11.975, 9.808, 21.139], [-20.606, 4.818, 21.158], [-17.738, -0.204, 21.132], [-23.499, -0.217, 21.129], [-13.335, 2.394, 21.138], [-10.466, 7.388, 21.144], [-19.114, 2.391, 21.142], [-16.216, 7.39, 21.142], [-21.977, 7.387, 21.139], [-13.398, 7.382, 21.082], [-10.526, 2.371, 21.082], [-19.162, 7.381, 21.08], [-16.284, 2.371, 21.1], [-22.039, 2.367, 21.098], [-14.843, 3.2, 23.399], [-11.962, 8.202, 23.399], [-20.605, 3.2, 23.399], [-17.724, 8.202, 23.399], [-23.486, -1.802, 23.399], [-11.962, 3.2, 23.399], [-23.486, 3.2, 23.399], [-17.724, 3.2, 23.399], [-14.843, 8.202, 23.399], [-20.605, 8.202, 23.399], [-13.402, 5.701, 23.399], [-10.522, 10.703, 23.399], [-19.164, 5.701, 23.399], [-16.283, 0.699, 23.399], [-22.045, 0.699, 23.399], [-13.402, 10.703, 23.399], [-10.521, 5.701, 23.399], [-19.164, 0.699, 23.399], [-16.283, 5.701, 23.399], [-22.045, 5.701, 23.399], [-11.962, 11.537, 25.714], [-23.486, 1.532, 25.714], [-17.724, 1.532, 25.714], [-14.843, 6.535, 25.714], [-20.605, 6.535, 25.714], [-14.843, 1.532, 25.714], [-11.962, 6.534, 25.714], [-20.605, 1.532, 25.714], [-17.724, 6.534, 25.714], [-23.486, 6.534, 25.714], [-13.402, 9.036, 25.714], [-10.522, 4.033, 25.714], [-19.164, 9.036, 25.714], [-16.283, 4.033, 25.714], [-22.045, 4.033, 25.714], [-13.402, 4.034, 25.714], [-10.521, 9.036, 25.714], [-19.164, 4.034, 25.714], [-16.283, 9.036, 25.714], [-22.045, -0.969, 25.714]]}, "structure_relaxed_by_DFT": {"cell_angstrom": [[0.0, 10.004, 0.0], [-14.405, -5.002, 0.0], [0.0, 0.0, 31.214]], "elements": ["F", "F", "F", "F", "F", "F", "F", "F", "F", "F", "F", "F", "F", "F", "F", "F", "F", "F", "Al", "Al", "Al", "Al", "Al", "Al", "Al", "Al", "Al", "Al", "Al", "Al", "F", "F", "F", "F", "F", "F", "F", "F", "F", "F", "F", "F", "F", "F", "F", "F", "F", "F", "F", "F", "F", "F", "F", "F", "F", "F", "F", "F", "F", "F", "F", "F", "F", "F", "F", "F", "Al", "Al", "Al", "Al", "Al", "Al", "Al", "Al", "Al", "Al", "Al", "Al", "F", "F", "F", "F", "F", "F", "F", "F", "F", "F", "F", "F", "F", "F", "F", "F", "F", "F", "F", "F", "F", "F", "F", "F", "F", "F", "F", "F", "F", "F", "F", "F", "F", "F", "F", "F", "Al", "Al", "Al", "Al", "Al", "Al", "Al", "Al", "Al", "Al", "Al", "Al", "F", "F", "F", "F", "F", "F", "F", "F", "F", "F", "F", "F", "F", "F", "F", "F", "F", "F", "Pt", "Pt", "Pt", "Pt", "Pt", "Pt", "Pt", "Pt", "Pt", "Pt", "Pt", "Pt", "Pt", "Pt", "Pt", "Sn", "Sn", "Sn", "Sn", "Sn", "Pt", "Pt", "Pt", "Pt", "Pt", "Pt", "Pt", "Pt", "Pt", "Pt", "Pt", "Pt", "Pt", "Pt", "Pt", "Sn", "Sn", "Sn", "Sn", "Sn", "Pt", "Pt", "Pt", "Pt", "Pt", "Pt", "Pt", "Pt", "Pt", "Pt", "Pt", "Pt", "Pt", "Pt", "Pt", "Sn", "Sn", "Sn", "Sn", "Sn", "Pt", "Pt", "Pt", "Pt", "Pt", "Pt", "Pt", "Pt", "Pt", "Pt", "Pt", "Pt", "Pt", "Pt", "Pt", "Sn", "Sn", "Sn", "Sn", "Sn"], "positions_angstrom": [[-6.719, 2.199, 5.5], [-6.719, 7.201, 5.5], [-1.917, 2.199, 5.5], [-1.917, 7.201, 5.5], [-11.52, -2.803, 5.5], [-11.52, 2.199, 5.5], [-8.314, 0.629, 6.813], [-8.314, 5.631, 6.813], [-3.512, 0.629, 6.813], [-3.512, 5.631, 6.813], [-13.115, -4.374, 6.813], [-13.115, 0.629, 6.813], [-8.71, 3.173, 6.856], [-8.71, -1.829, 6.856], [-3.908, 3.173, 6.856], [-3.908, 8.175, 6.856], [-13.511, -1.829, 6.856], [-13.511, 3.173, 6.856], [-9.601, 4.584, 7.382], [-9.601, -0.418, 7.382], [-4.8, 4.584, 7.382], [-4.8, -0.418, 7.382], [-14.403, -0.418, 7.382], [-14.403, 4.584, 7.382], [-7.235, 2.1, 7.082], [-7.235, 7.102, 7.082], [-2.433, 2.1, 7.082], [-2.433, 7.102, 7.082], [-12.036, -2.903, 7.082], [-12.036, 2.1, 7.082], [-6.246, 3.596, 7.564], [-6.246, -1.407, 7.564], [-1.445, 3.596, 7.564], [-1.445, 8.598, 7.564], [-11.048, -1.407, 7.564], [-11.048, 3.596, 7.564], [-5.834, 0.99, 7.54], [-5.834, 5.992, 7.54], [-1.032, 0.99, 7.54], [-1.032, 5.992, 7.54], [-10.636, 5.992, 7.54], [-10.636, 0.99, 7.54], [-7.662, 2.004, 8.924], [-7.662, 7.006, 8.924], [-2.861, 2.004, 8.924], [-2.861, 7.006, 8.924], [-12.464, -2.998, 8.924], [-12.464, 2.004, 8.924], [-9.056, 4.514, 9.027], [-9.056, -0.488, 9.027], [-4.255, 4.514, 9.027], [-4.255, -0.488, 9.027], [-13.858, -0.488, 9.027], [-13.858, 4.514, 9.027], [-5.759, 2.928, 10.357], [-5.759, 7.931, 10.357], [-0.957, 2.928, 10.357], [-0.957, 7.931, 10.357], [-10.56, -2.074, 10.357], [-10.56, 2.928, 10.357], [-6.245, 0.427, 10.357], [-6.245, 5.43, 10.357], [-1.443, 0.427, 10.357], [-1.443, 5.43, 10.357], [-11.046, 5.43, 10.357], [-11.046, 0.427, 10.357], [-7.202, 1.911, 10.707], [-7.202, 6.913, 10.707], [-2.401, 1.911, 10.707], [-2.401, 6.913, 10.707], [-12.004, -3.091, 10.707], [-12.004, 1.911, 10.707], [-9.603, 4.412, 10.707], [-9.603, -0.59, 10.707], [-4.802, 4.412, 10.707], [-4.802, -0.59, 10.707], [0.0, 4.412, 10.707], [0.0, 9.414, 10.707], [-8.159, 3.384, 11.069], [-8.159, -1.616, 11.068], [-3.358, 3.384, 11.069], [-3.36, 8.388, 11.069], [-12.961, -1.617, 11.067], [-12.964, 3.385, 11.07], [-8.638, 0.895, 11.07], [-8.64, 5.898, 11.064], [-3.837, 0.895, 11.07], [-3.838, 5.897, 11.066], [-13.442, -4.107, 11.067], [-13.441, 0.896, 11.066], [-5.26, 4.318, 12.485], [-5.269, -0.68, 12.472], [-0.468, 4.314, 12.474], [-0.478, 9.323, 12.474], [-10.066, -0.686, 12.472], [-10.075, 4.319, 12.474], [-6.653, 1.809, 12.395], [-6.667, 6.82, 12.404], [-1.861, 1.808, 12.405], [-1.872, 6.816, 12.408], [-11.464, -3.194, 12.401], [-11.456, 1.822, 12.394], [-8.212, 0.312, 13.869], [-8.222, 5.326, 13.825], [-3.416, 0.319, 13.875], [-3.421, 5.33, 13.885], [-13.022, 5.319, 13.837], [-13.012, 0.325, 13.827], [-8.648, 2.715, 13.817], [-8.648, -2.273, 13.863], [-3.836, 2.726, 13.85], [-3.834, 7.74, 13.85], [-13.453, -2.288, 13.827], [-13.447, 2.724, 13.819], [-9.628, 4.226, 14.275], [-9.641, -0.774, 14.27], [-4.831, 4.224, 14.299], [-4.84, -0.775, 14.257], [-0.01, 4.226, 14.275], [-0.025, 9.226, 14.259], [-7.198, 1.738, 14.05], [-7.201, 6.738, 14.073], [-2.388, 1.739, 14.071], [-2.388, 6.741, 14.084], [-12.0, -3.268, 14.068], [-11.993, 1.745, 14.056], [-6.306, 3.158, 14.559], [-6.295, -1.836, 14.539], [-1.483, 3.158, 14.568], [-1.478, 8.167, 14.56], [-11.112, -1.833, 14.536], [-11.097, 3.171, 14.552], [-5.885, 0.693, 14.579], [-5.893, 5.689, 14.596], [-1.078, 0.683, 14.602], [-1.07, 5.69, 14.578], [-10.687, 5.692, 14.595], [-10.683, 0.701, 14.561], [-9.032, 4.124, 15.842], [-9.173, -0.853, 15.879], [-4.298, 4.111, 15.887], [-4.322, -0.882, 15.864], [-13.851, -0.86, 15.851], [-13.821, 4.105, 15.835], [-11.913, 11.434, 18.294], [-23.424, 1.468, 18.345], [-17.67, 1.467, 18.308], [-14.771, 6.429, 18.352], [-20.535, 6.412, 18.332], [-14.815, 1.606, 18.34], [-11.918, 6.589, 18.291], [-20.578, 1.592, 18.305], [-17.664, 6.585, 18.329], [-23.439, 6.603, 18.352], [-13.477, 9.011, 18.358], [-10.68, 3.992, 18.335], [-19.314, 9.026, 18.335], [-16.363, 3.986, 18.338], [-22.057, 3.984, 18.363], [-13.426, 4.006, 18.145], [-10.501, 9.017, 18.196], [-19.15, 3.996, 18.163], [-16.306, 9.028, 18.212], [-22.094, -0.975, 18.184], [-11.99, 4.874, 20.592], [-23.521, 4.842, 20.571], [-17.756, 4.858, 20.584], [-14.871, 9.856, 20.578], [-20.625, -0.149, 20.58], [-14.857, 4.781, 20.593], [-11.983, 9.801, 20.581], [-20.617, 4.805, 20.608], [-17.742, -0.22, 20.565], [-23.503, -0.236, 20.568], [-13.352, 2.334, 20.578], [-10.492, 7.327, 20.58], [-19.128, 2.327, 20.577], [-16.239, 7.328, 20.585], [-21.996, 7.329, 20.584], [-13.386, 7.329, 20.52], [-10.533, 2.322, 20.521], [-19.158, 7.334, 20.515], [-16.289, 2.324, 20.532], [-22.036, 2.317, 20.536], [-14.842, 3.145, 22.835], [-11.96, 8.147, 22.835], [-20.603, 3.145, 22.835], [-17.722, 8.147, 22.835], [-23.484, -1.858, 22.835], [-11.96, 3.144, 22.835], [-23.484, 3.144, 22.835], [-17.722, 3.144, 22.835], [-14.841, 8.147, 22.835], [-20.603, 8.147, 22.835], [-13.401, 5.646, 22.835], [-10.52, 10.648, 22.835], [-19.163, 5.646, 22.835], [-16.282, 0.644, 22.835], [-22.044, 0.644, 22.835], [-13.401, 10.648, 22.835], [-10.52, 5.646, 22.835], [-19.163, 0.644, 22.835], [-16.282, 5.646, 22.835], [-22.044, 5.646, 22.835], [-11.96, 11.482, 25.15], [-23.484, 1.477, 25.15], [-17.722, 1.477, 25.15], [-14.841, 6.479, 25.15], [-20.603, 6.479, 25.15], [-14.841, 1.477, 25.15], [-11.96, 6.479, 25.15], [-20.603, 1.477, 25.15], [-17.722, 6.479, 25.15], [-23.484, 6.479, 25.15], [-13.401, 8.98, 25.15], [-10.52, 3.978, 25.15], [-19.163, 8.98, 25.15], [-16.282, 3.978, 25.15], [-22.044, 3.978, 25.15], [-13.401, 3.978, 25.15], [-10.52, 8.98, 25.15], [-19.163, 3.978, 25.15], [-16.282, 8.98, 25.15], [-22.044, -1.024, 25.15]]}, "run_times": ["search of a film's placings with PET-MAD (224 atoms): 246 s on 16 vCPUs (AMD EPYC).", "r²SCAN+rVV10 relaxation of a slab, 5 runs (80 to 224 atoms): 99 to 1,666 s each on 16 vCPUs (AMD EPYC, Intel Xeon).", "r²SCAN+rVV10 levels of a slab (224 atoms): 175 s on 16 vCPUs (AMD EPYC)."]}